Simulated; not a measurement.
{"formula": "Y3NiAl2", "space_group": "Pnma", "property": "plasma frequency and Fermi velocity", "method": {"name": "r²SCAN", "program": "The DFT code and BoltzTraP2 26.3.1", "known_error": "In our tests on 28 metals, its plasma frequencies missed the measured ones by 13% in the median and were mostly too high, most of all in the magnets Fe and FeSn, at 1.7 and 2.6 times the measured."}, "notes": ["BoltzTraP2 interpolated the bands from 1170 irreducible k-points. The sums over the Fermi surface are at 300 K, without spin–orbit coupling. The plasma frequency is Drude's, unscreened. All electrons are taken to have one mean free path λ, which isn't calculated. Correlations that make electrons heavier are left out.", "These are the figures of the magnetic order that is given, and can change much with that order."], "caution": "The crystal's structure or ground state is in some doubt; see the notes after the results.", "values": {"plasma_frequency_eV": 2.03, "rms_fermi_velocity_1e5_m_per_s": 2.3, "resistivity_times_mean_free_path_1e-16_ohm_m2": 29.1, "lowest_plasma_frequency_eV": 1.51, "highest_plasma_frequency_eV": 2.52, "resistivity_times_mean_free_path_along_best_axis_1e-16_ohm_m2": 20.0, "resistivity_times_mean_free_path_along_worst_axis_1e-16_ohm_m2": 48.5, "spin_polarisation_of_current_percent": 17}, "structure": {"cell": {"a": 11.738, "b": 4.378, "c": 11.089}, "sites": [["Y", "4c", 0.0506, 0.25, 0.1277], ["Y", "4c", 0.2194, 0.25, 0.8113], ["Y", "4c", 0.3844, 0.25, 0.0673], ["Ni", "4c", 0.12, 0.25, 0.3798], ["Al", "4c", 0.2974, 0.25, 0.5112], ["Al", "4c", 0.4737, 0.25, 0.8114]], "relaxed_in": "r²SCAN", "starting_structure": "a calculated one from the Alexandria database"}, "ground_state": {"method": "r²SCAN", "program": "dft", "energy_above_hull_meV_per_atom": 55, "magnetic_order": "ferromagnetic"}, "notes_on_the_results": {"notes": ["The plasma frequency is 2.52 eV along b, 1.93 along a and 1.51 along c, with a root mean square of 2.03.", "The resistivity times λ is 20.0 × 10⁻¹⁶ Ω m² along b, 30.9 along a and 48.5 along c, with a harmonic mean of 29.1.", "The mean plasma frequency is 1.55 eV for the majority spin and 1.31 eV for the minority spin, which add in squares. In these sums the two spins have 0.38 and 0.32 states per eV and atom, with root-mean-square velocities of 2.38 and 2.20 × 10⁵ m/s. With one relaxation time, the current's spin polarisation is 17%, in favour of the majority spin.", "The remaining notes are on the crystal's structure and ground state.", "DFT often gives a metal weak moments that the real one lacks, so this one's may not be real."]}, "run_times": {"this_property": ["r²SCAN single point with band energies, 13 runs (24 atoms, 144 k-points, spin-polarised): from 50 s (bands at 32 k-points) to 5.3 min (bands at 293 k-points) on 16 vCPUs, summing to 32 min.", "BoltzTraP2, band interpolation and Boltzmann transport, 5 runs (24 atoms, 34 bands): from 5 s (32 irreducible k-points) to 16 s (1,170 irreducible k-points) on 4 vCPUs (AMD EPYC), summing to 40 s.", "Together these used 8.6 vCPU-hours."]}}